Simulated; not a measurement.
{"formula": "LiMg2AlS4", "space_group": "Pmn2_1", "property": "electric field gradients and quadrupole couplings", "method": {"name": "r²SCAN", "program": "dft", "known_error": "In our tests on 74 crystals, 83 quadrupole couplings of various elements lay typically 10% from the measured ones, and within 25% four times in five, though small ones can be far off."}, "notes": ["The gradients are for atoms at rest. Vzz is the tensor's principal value of largest size. A coupling is the size of eQVzz/h, for the isotope's tabulated quadrupole moment Q (Stone, IAEA, INDC(NDS)-0833, 2021). A site's number counts its element's sites in the structure's order.", "The remaining notes are on the crystal's structure and ground state.", "The gap in r²SCAN is typically 20 to 30% too narrow, by our tests."], "values": {"sites": {"Li": {"Vzz_1e21_V_per_m2": 0.035, "asymmetry": 0.31, "isotope": "7Li", "quadrupole_coupling_size_MHz": 0.034, "highest_NQR_line_MHz": 0.017}, "Mg": {"Vzz_1e21_V_per_m2": 0.2, "asymmetry": 0.75, "isotope": "25Mg", "quadrupole_coupling_size_MHz": 0.982, "highest_NQR_line_MHz": 0.271}, "Al": {"Vzz_1e21_V_per_m2": 0.111, "asymmetry": 0.04, "Vzz_axis": "at 32° to its shortest bond (to S)", "isotope": "27Al", "quadrupole_coupling_size_MHz": 0.392, "highest_NQR_line_MHz": 0.118}, "S1": {"Vzz_1e21_V_per_m2": 4.96, "asymmetry": 0.5, "isotope": "33S", "quadrupole_coupling_size_MHz": 8.32, "highest_NQR_line_MHz": 4.33}, "S2": {"Vzz_1e21_V_per_m2": 4.99, "asymmetry": 0.6, "isotope": "33S", "quadrupole_coupling_size_MHz": 8.38, "highest_NQR_line_MHz": 4.44}, "S3": {"Vzz_1e21_V_per_m2": 4.8, "asymmetry": 0.57, "isotope": "33S", "quadrupole_coupling_size_MHz": 8.06, "highest_NQR_line_MHz": 4.24}}}, "structure": {"cell": {"a": 7.98, "b": 6.744, "c": 6.345}, "sites": [["Li", "2a", 0, 0.16, 0], ["Mg", "4b", 0.2475, 0.3267, 0.4965], ["Al", "2a", 0, 0.8269, 0.4952], ["S", "2a", 0, 0.143, 0.6131], ["S", "2a", 0, 0.8237, 0.1392], ["S", "4b", 0.2354, 0.6744, 0.6094]], "relaxed_in": "r²SCAN", "starting_structure": "a calculated one from the Alexandria database"}, "ground_state": {"method": "r²SCAN", "program": "dft", "energy_above_hull_meV_per_atom": 11, "magnetic_order": "none"}, "notes_on_the_results": {"notes": ["Among the atoms of Al, Vzz lies along 2 different directions.", "By Löwdin's projections, Al's p orbital along the axis of Vzz holds 0.55 electrons, and the two across it 0.55 each on average. These counts move charge from anions to cations, so they compare only between sites with like neighbours, and to about 0.03 electron. In our tests an imbalance of under 0.2 electron followed the gradient poorly."]}, "run_times": {"this_property": ["r²SCAN single point with electric field gradients (16 atoms, 120 k-points): 16 s on 4 vCPUs (AMD EPYC).", "r²SCAN single point (16 atoms, 120 k-points): 43 s on 4 vCPUs (Intel Xeon).", "Together these used 3.9 vCPU-minutes."]}}